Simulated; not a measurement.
{"formula": "MgSiN2", "space_group": "Pna2_1", "property": "point defect", "of": {"defect": "Mg on Si's site"}, "method": {"name": "r²SCAN supercell at one k-point, searched from several starting structures in PBEsol, corrected for its size, and set against HSE06's band edges", "program": "VASP 6.6.1, with our DFT code for the band edges and the permittivity, and pydefect 0.10.1 for the correction", "known_error": "This sort of defect wasn't checked systematically, but donors' levels deeper than 0.1 eV were 0.4 eV from measured ones on average, and anion vacancies' 0.6 eV, and localised holes were up to 0.8 eV too deep; formation energies were 0.5 eV off for Schottky and Frenkel pairs, nearly all in halides, and a like calculation of neutral oxygen vacancies was 0.8 eV off."}, "notes": ["Charges from +4 to −2 were calculated, in a supercell of 64 atoms whose images lie 9.7 Å apart. There, at one mean-value k-point, away from Γ, VASP relaxed 25 defect structures with PBEsol, and then, with r²SCAN, the best at each charge that the defect held. A relaxation stops, often at its first step in the second functional, once it is predicted to gain under 4 meV more in the first or 8 meV in the second, and that gain is counted. One that runs out of steps may have up to 50 meV left. The size correction (after Kumagai and Oba) uses a static permittivity of 7.5 to 9.3 by axis.", "The remaining notes are on the crystal's structure and ground state.", "The gap in r²SCAN is typically 20 to 30% too narrow, by our tests."], "caution": "Some of these results are doubtful; see the notes after them.", "structure": {"cell": {"a": 5.271, "b": 6.454, "c": 4.985}, "sites": [["Mg", "4a", 0.0846, 0.1228, 0], ["Si", "4a", 0.0701, 0.6255, 0.0124], ["N", "4a", 0.0484, 0.5953, 0.3594], ["N", "4a", 0.1094, 0.1557, 0.423]], "relaxed_in": "r²SCAN", "starting_structure": "a calculated one from the Materials Project"}, "values": {"host_band_gap_eV": 5.53, "stable_charges": null, "transition_levels": [{"charges": "0/-1", "above_valence_band_eV": null, "below_conduction_band_eV": null}, {"charges": "-1/-2", "above_valence_band_eV": 2.11, "below_conduction_band_eV": 3.42, "kind": "hole localised at the defect"}], "formation_energy_with_fermi_level_at_valence_band_top_eV": {"0": null, "-1": 5.34, "-2": 7.45}, "formation_energy_with_fermi_level_in_mid_gap_eV": 1.92, "growth_for_these_energies": {"favours_the_defect": "most", "chemical_potentials_from_elements_at_0_K_eV": {"Mg": -0.85, "Si": -2.57}, "in_equilibrium_with": ["N₂ gas at 1000 K and 1 bar", "solid Mg₃N₂ from the Materials Project"]}, "opposite_growth": {"chemical_potentials_from_elements_at_0_K_eV": {"Mg": -0.99, "Si": 0.0}, "in_equilibrium_with": ["elemental Si", "solid Si₃N₄ from the Materials Project"], "adds_to_formation_energy_eV": 2.7}, "unpaired_electrons": {"-1": 1, "-2": 0}, "capture_of_a_carrier": {"charge_before": -1, "captures": "electron", "zero_phonon_line_eV": 3.42, "relaxation_energy_eV": 0.71, "mean_phonon_energy_meV": 82, "huang_rhys_factor": 8.6, "classical_barrier_to_nonradiative_capture_eV": 2.6, "emission_peak_if_radiative_eV": 2.71, "emission_width_at_300_K_eV": 0.59}}, "ground_state": {"method": "r²SCAN", "program": "our DFT code", "energy_above_hull_meV_per_atom": 0, "magnetic_order": "none"}, "notes_on_the_results": {"notes": ["Aligned by the mean electrostatic potential, HSE06's valence-band top lies 0.67 eV below r²SCAN's, and its conduction-band bottom 0.09 eV above r²SCAN's, whose gap is 4.78 eV with the supercell's settings. Unless it is said below, a deep level stays put while those edges move, so its depth changes by that edge's shift.", "The level (0/−1) isn't given: a further hole may well be held like the one before it, but this method can't show how deeply. At the level (−1/−2) the hole is localised on a single N (one with 3 Mg and 1 Si neighbours). Its energy is taken from the orbital that it empties, in the distorted cell with that orbital filled, since r²SCAN would spread it out, and moves with the valence-band top from r²SCAN to HSE06.", "At a charge of −2, it has 4 N at 1.96 to 1.99 Å, where Si had 4 N at 1.73 to 1.76 Å. At a charge of +3, with one unpaired electron and 77% of the atoms' spin on two N, it has 4 N at 1.91 to 2.10 Å, where Si had 4 N at 1.73 to 1.76 Å, and lies 1.1 Å off the site, and one N atom has moved 1.9 Å off its site. At a charge of −1 the defect has the localised hole. 61% of its orbital is on one N, with 11% on another N nearby. The first N's bond to Si, of 1.67 Å, lengthens by 0.05 Å, and its 3 bonds to Mg, of 1.98 Å, lengthen by between 0.05 and 0.11 Å.", "At a charge of −1 the defect can capture an electron from the conduction-band bottom, which frees 3.42 eV. The atoms then move, by 1.0 amu^½ Å in mass-weighted distance, and give 0.71 eV to phonons, so the emission peaks at 2.71 eV. Of that relaxation, 0.23 eV is the correction for the cell's size, mostly for the ions' polarisation beyond it. The motion and its forces are only those within the cell. By the forces that set off that motion, the phonons' mean energy is 82 meV, and so the Huang–Rhys factor is 8.6. That makes the band 0.57 eV wide at half its height in the cold, and 0.59 eV at 300 K. The two states' parabolas cross 2.6 eV up, which is the classical barrier to capture without light. Any error in HSE06's gap passes into these energies. Stiff modes rule the phonons' mean energy, so the Huang–Rhys factor is a lower bound. In our tests in GaN, this method's emission peaks were 0.15 to 0.9 eV too low.", "These further numbers aren't settled. A state at a charge of 0 isn't counted, since this method can't put a further, loosely held hole on the same footing as the trapped first one. If it is counted, then by r²SCAN's own states, at +4, +3, +2, +1, 0, −1 and −2, without the trapped one, (+3/0) lies 0.34 eV above the valence-band top, and (0/−1) lies 0.55 eV above the valence-band top. A carrier in a wide orbital is counted from its band edge there, and moves with it from r²SCAN to HSE06. The energy of so spread a hole depends on the cell. At its one k-point, the perfect crystal's highest filled level lies 0.25 eV below the valence-band top.", "The closed shell at a charge of +2 came out unstable beside a stable open one, from whose structure it wasn't started. So a lower form or spin of it may have been missed, and its energy and levels aren't settled. Whether a charge more positive than 0 is stable isn't known, since that turns on an energy that this method can't give.", "These numbers aren't settled, and are only for information. The charges that came out stable are +3, −1 and −2. With the Fermi level at the valence-band top, the formation energy came out at 4.42 eV at a charge of +4, 3.99 eV at +3, 4.81 eV at +2, 6.22 eV at +1 and 5.09 eV or less at 0. A bound isn't a run's energy, but that of the next charge with a weakly bound carrier added. Counted from the valence-band top, the runs put the level (+3/−1) at 0.34 eV.", "N₂ is taken as no richer than at 1000 K and 1 bar, and all else is at 0 K. With the Fermi level less than 1.81 eV below the conduction-band bottom its energy is below zero, so it would form until it had pushed the Fermi level back.", "Only the nearest neighbours are listed, so longer bonds may be left out. HSE06 often makes so wide a gap too narrow, by a few tenths of an eV or, in the widest, by over 2 eV, so levels may lie further from one edge or both than is given, and one just inside the true gap may be missed. The edges' error also passes into the formation energies of charged states, and of those with a shallow or localised carrier.", "The remaining notes are on the crystal's structure and ground state.", "Learned potentials relaxed some other structures of this formula and put them higher, and DFT didn't calculate them, so one may still be lower."]}, "run_times": {"this_property": ["Our DFT code, r²SCAN single point (16 atoms, 72 k-points): 8 s on 4 vCPUs (Intel Xeon).", "Our DFT code, HSE06 single point with band energies (16 atoms, 36 k-points, bands at 1 k-point): 19 s on 16 vCPUs (AMD EPYC).", "Our DFT code, r²SCAN single point with band energies (16 atoms, 108 k-points, bands at 4 k-points): 9 s on 4 vCPUs (AMD EPYC).", "Our DFT code, r²SCAN DFPT Γ-point phonons, permittivity and Born charges with their ground state (16 atoms, 72 k-points, 288-point k-mesh for the field's response in a reduced basis): 4.5 min on 16 vCPUs (AMD EPYC).", "pydefect, finite-size charge corrections, 33 runs: 2 to 3 s each on 4 vCPUs, summing to 68 s.", "Its runs, timed or not, include those on the perfect crystal, and any on an element, but not those behind its hull of competing phases."]}}